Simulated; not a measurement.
{"formula": "Ni2Pt3O8", "space_group": "C2/m", "property": "relaxed structure and formation energy", "method": {"name": "r²SCAN+U (U = 2.4 eV on Ni)", "program": "our DFT code", "known_error": "On oxides and halides with a U in our tests, it missed measured formation enthalpies by 0.03 eV per atom and volumes by 1% on average. Its competing phases and elements may have used one too. Put on one zero, their energies agreed within 0.13 meV per atom in nine of ten, but about one magnetic run in fifty ended in another state."}, "notes": ["A learned potential took the relaxation's first steps, and DFT finished it. No distortion of lower symmetry was looked for, except any that an order of spins or orbitals brings, so the crystal may be unstable against one.", "The values with spin–orbit coupling rest on a further run, with no atom moved and the spins started along c. All the others leave it out. In our tests on six compounds, our DFT code and VASP differed by 0.01 eV per atom on average in the coupling's effect on the formation energy.", "The hull is built from a list of measured and predicted phases of these elements, in the same method. Most of those were relaxed by a learned potential and then loosely by DFT, which in a few left the potential's cell as it was.", "The energies of the metals with a U, and of O₂, F₂ and Cl₂, each have a shift that is fitted to measured formation enthalpies.", "A label such as Pt1 counts that element's sites, in the structure's order.", "The formation energy is relative to Ni's fitted energy, fcc Pt and O₂'s fitted energy.", "Our list of phases has no other structure of this formula, so none was compared.", "In our tests on oxides of divalent Mn or Ni, the gap in r²SCAN with a U was mostly too narrow, by up to 1.8 eV.", "r²SCAN+U can choose the wrong magnetic order, or give one to a crystal that really has none."], "structure": {"cell": {"a": 9.309, "b": 6.033, "c": 5.273, "beta": 97.77}, "sites": [["Ni", "4i", 0.2978, 0, 0.9421], ["Pt", "2a", 0, 0, 0], ["Pt", "4h", 0, 0.2523, 0.5], ["O", "4i", 0.1078, 0, 0.355], ["O", "4i", 0.3894, 0, 0.6299], ["O", "8j", 0.1238, 0.2312, 0.8494]], "relaxed_in": "r²SCAN+U (U = 2.4 eV on Ni)", "before_relaxation": {"source": "a calculated one from the Alexandria database", "space_group": "C2/m", "cell": {"a": 9.468, "b": 6.11, "c": 5.345, "beta": 98.48}, "sites": [["Ni", "4i", 0.2986, 0, 0.9377], ["Pt", "2a", 0, 0, 0], ["Pt", "4h", 0, 0.2522, 0.5], ["O", "4i", 0.107, 0, 0.3581], ["O", "4i", 0.3892, 0, 0.6264], ["O", "8j", 0.1238, 0.2304, 0.8515]]}}, "values": {"formation_energy_eV_per_atom": -0.828, "energy_above_hull_meV_per_atom": 52, "band_gap_eV": 1.52, "gap_is_direct": false, "least_direct_gap_eV": 1.64, "density_g_per_cm3": 9.4, "volume_Å3_per_atom": 11.29, "magnetic_order": "antiferromagnetic", "kind_of_order_is_decided_in_this_method": true, "net_moment_μB_per_formula_unit": 0.0, "formation_energy_with_spin_orbit_eV_per_atom": -0.848, "band_gap_with_spin_orbit_eV": 1.6, "dimensions_of_bonding": 3, "is_polar": false, "nearest_neighbours_Å": {"Ni–O": 1.95, "Pt–O": 1.99}, "neighbours": {"Ni": "5 O (1 at 1.95, 2 at 2.04 and 2 at 2.14 Å) [NiO₅ square pyramid]", "Pt1": "6 O (2 at 2.00 and 4 at 2.04 Å) [PtO₆ octahedron, angles 83 to 97°]", "Pt2": "6 O (2 at 1.99, 2 at 2.03 and 2 at 2.04 Å) [PtO₆ octahedron, angles 82 to 97°]", "O1": "3 Pt (1 at 2.00 and 2 at 2.03 Å)", "O2": "1 Ni at 1.95 Å and 2 Pt at 1.99 Å", "O3": "2 Pt at 2.04 Å and 2 Ni at 2.04 and 2.14 Å"}, "shortest_distances_of_other_pairs_Å": {"Ni–Pt": 2.83, "Pt–Pt": 2.99, "Ni–Ni": 3.23}, "lowest_mixture_of_other_formulas": [{"formula": "PtO2", "space_group": "Pnnm", "share_of_atoms": 0.692, "formation_energy_eV_per_atom": -0.724, "structure_is_from": "the Materials Project"}, {"formula": "NiO", "space_group": "Fm-3m", "share_of_atoms": 0.308, "formation_energy_eV_per_atom": -1.234, "structure_is_from": "the Materials Project"}], "energy_above_that_mixture_meV_per_atom": 52}, "notes_on_the_results": {"notes": ["Through its 5 O, Ni shares edges with 2 Ni and 1 Pt, and corners with 8 Pt. Through its 6 O, Pt1 shares edges with 2 Ni and 4 Pt, and corners with 4 Ni. Through its 6 O, Pt2 shares edges with 4 Pt, and corners with 6 Ni.", "Occupations of the d shells' natural orbitals, out of 1 for each spin, with U = 2.4 eV on Ni: Ni, majority 1.00 × 2, 0.99 × 3 and minority 0.99 × 3, 0.15, 0.14.", "The band gap is indirect, from the zone-boundary point k = (1, 0, 0) to a point near k = (1, 0.33, −0.5). The least direct gap lies at the zone-boundary point k = (1, 0, −0.5). Here k is in the reciprocal axes of the conventional cell."]}, "run_times": {"relaxation_and_ground_state": ["The learned potential PET-OMat, first guess at the structure, which DFT may not use (13 atoms): 14 s on 4 vCPUs (AMD EPYC).", "Our DFT code, r²SCAN+U single point, 9 runs: from 9 s (13 atoms, 64 k-points, light settings) to 29 s (26 atoms, 32 k-points, spin-polarised, light settings) on 4 vCPUs (AMD EPYC), summing to 3.0 min.", "Our DFT code, r²SCAN+U single point, 8 runs (spin-polarised): from 11 s (26 atoms, 36 k-points, light settings) to 26 s (13 atoms, 288 k-points) on 16 vCPUs (AMD EPYC), summing to 2.0 min.", "Our DFT code, r²SCAN+U relaxation, 2 runs (13 atoms, spin-polarised): 11 s (64 k-points, 6 steps) and 35 s (288 k-points, 5 steps) on 16 vCPUs (AMD EPYC).", "Our DFT code, r²SCAN+U single point with band energies, 3 runs (13 atoms, 288 k-points, spin-polarised): from 22 s (bands at 55 k-points) to 37 s (bands at 145 k-points) on 16 vCPUs (AMD EPYC), summing to 83 s.", "Our DFT code, r²SCAN+U single point with band energies (13 atoms, 48 k-points, bands at 13 k-points, spin-polarised): 21 s on 4 vCPUs (AMD EPYC).", "Our DFT code, r²SCAN+U+SOC single point with band energies (13 atoms, 48 k-points, bands at 13 k-points): 61 s on 16 vCPUs (AMD EPYC).", "Together these used 97 vCPU-minutes."]}}